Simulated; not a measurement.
{"formula": "Pd2CuSb", "space_group": "Fm-3m", "property": "optical response and colour of a metal", "method": {"name": "r²SCAN", "program": "dft", "known_error": "In our tests on 21 metals, its reflectance near 633 nm missed the measured one by 4 percentage points in the median, but by 19 to 28 in copper, TiN and AuAl₂, and in an earlier test by 38 in VN."}, "notes": ["The spectrum is that of independent particles, without local fields or spin–orbit coupling. The free electrons' damping isn't calculated, but taken as 0.1 eV. The transitions between bands are smeared by 0.1 eV, and their lifetimes, which would smooth peaks and dips, are left out.", "A reflectance is a flat surface's at normal incidence, and the colour is that of its mirror reflection in daylight. They and ε are means over polarisations. The film is free-standing and has that mean ε, and the sunlight is AM1.5G. The sphere is far smaller than the wavelength, and a value for a range is a mean over photon energy. The dip is the lowest clear local minimum from 390 to 750 nm, and its place is only rough.", "r²SCAN puts the filled d bands of Cu too high, so any transitions from them begin too low, in a true metal by some tenths of an eV.", "The lowest plasmon is taken as the first energy at which ε₁ rises through zero with an ε₂ under 2, or under 5 if that zero is sharp. The strongest peak of energy loss can lie far higher. Over 8 eV ε₁ often grazes zero, so the plasmon can be many eV wide, and another zero could have counted. Its energy hasn't been tested against measurement."], "structure": {"cell": {"a": 6.311}, "sites": [["Pd", "8c", 0.25, 0.25, 0.25], ["Cu", "4a", 0, 0, 0], ["Sb", "4b", 0.5, 0.5, 0.5]], "relaxed_in": "r²SCAN", "starting_structure": "a calculated one from the Alexandria database"}, "values": {"unscreened_plasma_energy_of_free_electrons_eV": 6.72, "lowest_plasmon_eV": 12.59, "interband_onset_eV": null, "reflectance_percent": {"450 nm": 45, "550 nm": 42, "633 nm": 39, "650 nm": 39}, "permittivity_at_633_nm": {"ε1": 0.48, "ε2": 9.0}, "dip_in_reflectance": {"wavelength_nm": 650, "reflectance_percent": 39}, "interband_ε2": {"0.5 eV": 61, "0.75 eV": 22, "1 eV": 12, "1.25 eV": 8.5, "1.5 eV": 3.9, "2 eV": 9.0, "3 eV": 10, "5 eV": 6.3}, "colour_CIELAB": {"L*": 71, "a*": 0, "b*": -3, "C*": 3}, "sunlight_absorbed_by_an_opaque_piece_percent": 36, "daylight_through_a_10_nm_film_percent": 39, "absorption_of_a_small_sphere_in_water_um2_per_um3": {"400 to 700 nm": 22, "700 to 1350 nm": 8.2}, "mean_interband_ε2_from_800_to_2500_nm": 17}, "ground_state": {"method": "r²SCAN", "program": "dft", "energy_above_hull_meV_per_atom": 53, "magnetic_order": "none"}, "notes_on_the_results": {"notes": ["The mean ε₁ first rises through zero at 1.91 eV, but with an ε₂ of 8.1 that is too damped to count as a plasmon. The lowest zero that is sharp, or has little loss, is the plasmon at 12.59 eV.", "Up to 8 eV, the mean ε₂ of the transitions between bands has local peaks of 84 at 0.4 eV, 12 at 2.7 eV and 10 at 4.7 eV. It is already over 1 at 0.3 eV, the lowest energy that is looked at, so no onset is given. A clear window, in which it stays under 1 just above the plasmon, is looked for only where the plasmon lies under 5 eV.", "Between 0.5 and 5 eV, a small sphere of it in water absorbs with its most prominent peak at 1.73 eV, where its cross-section for each volume is 34 μm² per μm³ and ε is −4.3 + 5.3i. By 5 eV that cross-section has risen further, to 71. The sphere's plasmon needs ε₁ near −3.5 and a small ε₂."]}, "run_times": {"this_property": ["r²SCAN single point with independent-particle optics (4 atoms, 1,024 k-points, 66 bands, k·p interpolation between the k-points): 25 s on 4 vCPUs (AMD EPYC)."]}}